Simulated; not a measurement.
{"formula": "SrCa2Al2", "space_group": "C2/m", "property": "Bader charges", "method": {"name": "r²SCAN, with Bader's analysis of the density", "program": "our DFT code", "known_error": "In our tests on over 100 crystals, our DFT code's and VASP's mean charges of an element differed by 0.01 e in the median, and by about 0.3 e at most, in perchlorates, where our DFT code's match a calculation with all the electrons."}, "notes": ["A Bader charge is not an oxidation state: in a salt it's usually smaller, and in an alloy it also counts how the atoms share the space.", "Our own script averages the atoms' charges, and gives any maximum of the density on a bond between two like atoms of a non-metal or metalloid to those atoms.", "Electrons between the atoms, as in an electride, count as an atom's unless the density has a maximum there."], "values": {"mean_charges_e": {"Sr": 1.3, "Ca": 1.0, "Al": -1.65}, "mean_basin_volumes_Å3": {"Sr": 25.7, "Ca": 25.5, "Al": 47.6}}, "structure": {"cell": {"a": 12.405, "b": 4.499, "c": 6.272, "beta": 100.63}, "sites": [["Sr", "2a", 0, 0, 0], ["Ca", "4i", 0.3458, 0, 0.4134], ["Al", "4i", 0.2726, 0, 0.8986]], "relaxed_in": "r²SCAN", "starting_structure": "a calculated one from the Alexandria database"}, "ground_state": {"method": "r²SCAN", "program": "our DFT code", "energy_above_hull_meV_per_atom": 69, "magnetic_order": "antiferromagnetic"}, "notes_on_the_results": {"notes": ["The remaining notes are on the crystal's structure and ground state.", "Each spin is spread over several atoms or lies between them. The spin density's absolute value adds up to 0.83 μB per formula unit, and the moments within atomic spheres, without their signs, to 0.05. The state that counts as parallel spins has a net moment of 0.38 μB per formula unit, though part of that state's own spin density is opposed, so that its absolute value adds up to 0.72. DFT often gives a metal weak moments that the real one lacks, so this one's may not be real.", "Another opposed order of its spins, which wasn't relaxed, may lie as low, and would have somewhat different moments and bands."]}, "run_times": {"this_property": ["Our DFT code, r²SCAN single point with Bader charges (10 atoms, 288 k-points, spin-polarised): 13 min on 4 vCPUs (Intel Xeon).", "Our DFT code, r²SCAN single point with Bader charges (10 atoms, 288 k-points, spin-polarised): 5.0 min on 16 vCPUs (Intel Xeon).", "Together these used 2.2 vCPU-hours."]}}